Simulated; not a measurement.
{"step": "TiCl3* → TiCl2* + Cl*", "face": "TiSi(210)", "about": "Part of a network of reactions for the thermal atomic layer deposition of TiSi on itself. The slab was cut from the crystal at rev-vdW-DF2's lattice (a = 6.520, b = 3.632, c = 4.994 Å), and is 8.2 Å thick, with its lowest 56% of atoms held and Si outermost. In rev-vdW-DF2 it had the lowest surface energy of 38 endings of 9 low-index faces that aren't polar, each in its smallest cell, at chemical potentials midway between those of the film's equilibria with its two neighbouring solids. In rev-vdW-DF2's tests of this slab with Cl, CO and an adatom, a finer k-mesh than the energies' moved an energy of adsorption by up to 0.005 eV (0.3%), a wider cell (where the site was the same) by 0.006 eV (0.4%), and more held layers by 0.03 eV (1.6%), where the percentages are of those energies' mean size.", "method": "Plane-wave PAW DFT in our DFT code. rev-vdW-DF2 made the structures and vibrations, from starts that learned potentials proposed, and r²SCAN+rVV10, optB88-vdW and RPBE are single points on those structures. optB88-vdW is close kin to rev-vdW-DF2, so their agreement shows little, and RPBE has no dispersion, so it binds large fragments too weakly. A star marks what is adsorbed. Each fragment is alone in its cell on a clean face, where a film that grows is crowded and rough. Energies are electronic, with no zero-point energy unless they say so. The slab is Ti32Si32, with its lowest 36 atoms held, in a cell of 0.97 nm² by 22.5 Å, with a dipole correction. Its k-mesh is 2×2 shifted for structures and 3×3 shifted for energies, which are extrapolated from a Gaussian smearing of 0.2 eV. Each energy had a search for lower electronic states. rev-vdW-DF2's also tested for a magnet, and the other methods have spin only where it found one. Wavenumbers are with the slab held still, so by the reduced mass the stretch of a bond to one of its atoms is too low, by up to about half where that atom is much the lighter. Reactants and products are each at their lowest found, and apart, from runs that aren't among those timed here. Atoms count as bonded within 1.22 times the sum of their covalent radii plus 0.1 Å, and hollows of different stacking aren't told apart.", "search": "The learned potential PET-MAD began 18 scans and 40 guesses with the bonds half made, and refined the lowest, which it also tried at 24 other places. Another learned potential climbed from 32 copies of the lowest tops. DFT tried 4 of the lowest paths, and a lower one may exist. Moves between sites and conformers are taken to be faster than the step. One calculator jumped between all these structures, which is the likely cause of any warning on its trajectory's energy.", "known_errors": ["Against 15 barriers of small molecules on Ru, Rh, Ir and NiAl, derived from measurements (three are those of functionals that match molecular beams, one of them RPBE), the mean absolute error was 0.41 eV (46% of the mean size) in rev-vdW-DF2, 0.50 (55%) in r²SCAN+rVV10, 0.35 (39%) in optB88-vdW and 0.16 (18%) in RPBE. On average rev-vdW-DF2 put the 7 from the gas 0.56 eV (77%) too low, the 5 splittings on the surface 0.29 eV (31%) too low and the 3 recombinations 0.28 eV (22%) too high. In rev-vdW-DF2, 29 differences between them of over 0.2 eV (0.87 on average) were 58% off, and 86% had the right sign. So rev-vdW-DF2 missed our pass mark (0.2 eV and 25%, with differences under 50% off and 85% right in sign). RPBE met it. Trends between faces are barely tested. No measured case had a halogen, a precursor or a large ligand, or was on Mo or a silicide.", "In all 26 whole reactions that were checked against tabulated enthalpies (of metal halides, carbonyls and RuO₄), all four methods put the way from the gaseous precursor to the film too far uphill, by a mean 1.6 to 1.9 eV a molecule (47% to 57% of the mean size). Their spread doesn't show this error, and how it's shared among the steps is unknown.", "A random 162 steps were searched again on PET-MAD alone, about three times as hard and from another seed. In rev-vdW-DF2 its top was over 0.1 eV lower (about 14% of a typical barrier) in 24, and that much higher in 11. Only 10 of the lower ones were converged saddles that lead to the products, and those were at most 0.5 eV lower.", "As a test of the program alone, VASP made r²SCAN+rVV10 single points on the same structures for 1099 steps of smaller fragments without spin. Its barriers differed from our DFT code's by a mean 0.004 eV (0.6% of their mean size), and by at most 0.03."], "outcome": "The top is a saddle that was converged on DFT's forces, with a negative curvature along its mode. DFT relaxations from its two sides gave the structures before and after it. Those could stop at 0.05 eV/Å, so either may be a shelf and no true minimum.", "top_above_the_reactants_eV": {"rev-vdW-DF2": 0.63, "r²SCAN+rVV10": 0.67, "optB88-vdW": 0.64, "RPBE": 0.68, "range": "0.05 eV, 8% of their mean size (0.04 eV without RPBE)"}, "reaction_energy_eV": {"rev-vdW-DF2": 0.43, "r²SCAN+rVV10": 0.5, "optB88-vdW": 0.41, "RPBE": 0.28, "range": "0.22 eV, 54% of their mean size (0.09 eV without RPBE)", "signs": "agree"}, "rates": {"about": "By transition-state theory, at kT/h over the highest in free energy of the top and the two sides, with no tunnelling, diffusion or count of equivalent paths. Where two fragments meet, a constant is per site, and is to be multiplied by both coverages. The adsorbate's atoms vibrate harmonically on a rigid slab, with imaginary modes and those under 50 cm⁻¹ raised to that, which understates the entropy of what is loosely bound.", "°C": [200, 300, 400], "forward": {"rev-vdW-DF2_zero_point_change_to_the_top_eV": -0.02, "rev-vdW-DF2_prefactor_over_the_top_at_300_°C_per_s": "4.5e+12", "log10_rate_constant_per_s": {"rev-vdW-DF2": [6.0, 7.2, 8.0], "r²SCAN+rVV10": [5.7, 6.9, 7.8], "optB88-vdW": [5.9, 7.1, 8.0], "RPBE": [5.5, 6.8, 7.7], "range": [0.5, 0.4, 0.3], "range_without_RPBE": [0.3, 0.3, 0.2]}}, "backward": {"rev-vdW-DF2_zero_point_change_to_the_top_eV": -0.01, "rev-vdW-DF2_prefactor_over_the_top_at_300_°C_per_s": "1.7e+12", "log10_rate_constant_per_s": {"rev-vdW-DF2": [10.1, 10.5, 10.8], "r²SCAN+rVV10": [10.6, 10.9, 11.1], "optB88-vdW": [9.9, 10.3, 10.6], "RPBE": [8.0, 8.7, 9.3], "range": [2.6, 2.2, 1.8], "range_without_RPBE": [0.7, 0.6, 0.5]}}}, "in_rev-vdW-DF2": {"apart": {"TiCl3*": "Ti to 2 Si and 3 Ti; Cl to 1 Ti (×3)", "TiCl2*": "Ti to 2 Si and 3 Ti; Cl to 1 Ti (×2)", "Cl*": "Cl to 1 Ti"}, "along_the_path": {"before": {"eV_against_the_top_on_the_structures_mesh": -0.44, "parting_Ti1–Cl4_Å": 2.32, "bonded": "Ti to 2 Si and 3 Ti; Cl to 1 Ti (×3)"}, "top": {"eV_against_the_top_on_the_structures_mesh": 0.0, "parting_Ti1–Cl4_Å": 3.09, "bonded": "Ti to 2 Si and 3 Ti; Cl to 1 Ti (×2); Cl to 2 Ti"}, "after": {"eV_against_the_top_on_the_structures_mesh": -0.06, "parting_Ti1–Cl4_Å": 3.86, "bonded": "Ti to 2 Si and 3 Ti; Cl to 1 Ti (×2); Cl to 2 Ti"}}, "at_the_top": {"bonds_to_the_slab_Å": {"Ti1–Si(s)": [2.45, 2.9], "Ti1–Ti(s)": [2.86, 2.96, 3.13], "Cl2–Ti(s)": [2.5], "Cl3–Ti(s)": [2.54], "Cl4–Ti(s)": [2.63, 2.66]}, "own_bonds_Å": {"Ti1–Cl2": 2.34, "Ti1–Cl3": 2.33}, "bader_charge_e": -0.7, "bader_charges_e": {"Ti1": 1.3, "Cl2": -0.67, "Cl3": -0.65, "Cl4": -0.68}, "work_function_eV": {"clean": 4.59, "with_it": 4.76}, "d_band_centre_of_the_bonded_atoms_when_clean_eV": 1.02, "moment_of_the_cell_μB": 0.3, "largest_move_of_a_slab_atom_Å": 0.26, "wavenumbers_cm-1": "99i 71 89 91 103 119 154 173 188 219 323 372", "structure_Å": "Ti1 0.00 0.00 1.43; Cl2 -1.11 1.90 2.22; Cl3 1.08 -1.90 2.22; Cl4 2.78 1.34 1.62; Si(s) -0.67 -0.01 -0.92; Ti(s) 1.66 1.11 -0.75; Ti(s) 1.00 -2.03 -0.31; Ti(s) -1.21 2.35 -0.24; Si(s) -1.60 -2.01 0.08; Ti(s) 4.67 1.30 -0.25"}}, "run_times": ["a search for a fragment's poses with the learned potential PET-MAD (68 atoms): 206 s on 16 vCPUs (AMD EPYC).", "a search for a step's saddles with the learned potential PET-MAD (68 atoms): 360 s on 16 vCPUs (Intel Xeon).", "rev-vdW-DF2 search for a saddle and its ends in our DFT code, with the learned potential PET-MAD choosing the steps, 2 runs (68 atoms): 338 to 600 s each on 16 vCPUs (AMD EPYC, Intel Xeon).", "rev-vdW-DF2 relaxation of a slab in our DFT code (64 atoms): 52 s on 16 vCPUs (Intel Xeon).", "rev-vdW-DF2 single point on a slab in our DFT code, with a search for lower electronic states, 3 runs (64 to 68 atoms): 15 to 613 s each on 16 vCPUs (AMD EPYC, Intel Xeon).", "r²SCAN+rVV10 single point on a slab in our DFT code, with a search for lower electronic states, 2 runs (64 to 68 atoms): 251 to 273 s each on 16 vCPUs (Intel Xeon).", "optB88-vdW single point on a slab in our DFT code, with a search for lower electronic states, 2 runs (64 to 68 atoms): 37 to 237 s each on 16 vCPUs (Intel Xeon).", "RPBE single point on a slab in our DFT code, with a search for lower electronic states, 2 runs (64 to 68 atoms): 58 to 355 s each on 16 vCPUs (Intel Xeon).", "searches for saddles and their ends with a learned potential, and not DFT (68 atoms): 13 s on one shared H100.", "rev-vdW-DF2 force constants of an adsorbate by finite differences in our DFT code (68 atoms): 548 s on 16 vCPUs (Intel Xeon)."]}